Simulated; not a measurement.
{"formula": "Ca8Y", "space_group": "I4/mmm", "property": "Bader charges", "method": {"name": "r²SCAN, with Bader's analysis of the density", "program": "our DFT code", "known_error": "In our tests on over 100 crystals, our DFT code's and VASP's mean charges of an element differed by 0.01 e in the median, and by about 0.3 e at most, in perchlorates, where our DFT code's match a calculation with all the electrons."}, "notes": ["Sites are numbered by element in the order of the structure's list, and are given only where an element's atoms differ by 0.05 e or more.", "A Bader charge is not an oxidation state: in a salt it's usually smaller, and in an alloy it also counts how the atoms share the space.", "Our own script averages the atoms' charges, and gives any maximum of the density on a bond between two like atoms of a non-metal or metalloid to those atoms."], "caution": "Some of these results are doubtful; see the notes after them.", "structure": {"cell": {"a": 11.715, "c": 5.477}, "sites": [["Ca", "8h", 0.3371, 0.3371, 0], ["Ca", "8i", 0.3289, 0, 0], ["Y", "2a", 0, 0, 0]], "relaxed_in": "r²SCAN", "starting_structure": "a calculated one from the Alexandria database"}, "values": {"mean_charges_e": null}, "ground_state": {"method": "r²SCAN", "program": "our DFT code", "energy_above_hull_meV_per_atom": 52, "magnetic_order": "antiferromagnetic"}, "notes_on_the_results": {"notes": ["A run for this analysis departs from the ground state's: a moment differs by 1.17 μB. So one of the two isn't converged, or they are in different states. For that reason its figures, which follow, don't count as the crystal's values.", "Bader charges, in e, as each element's mean: Ca +0.56 and Y −4.45.", "Where an element's atoms differ, their charges by site are: Ca1 +0.84 and Ca2 +0.27.", "The atoms' regions have mean volumes, in Å³, of: Ca 32.0 and Y 119.8.", "The remaining notes are on the crystal's structure and ground state.", "Only some starts reach its moments, and DFT often gives such a metal moments that the real one lacks, so this one's may not be real."]}, "run_times": {"this_property": ["Our DFT code, r²SCAN single point with Bader charges, 2 runs (18 atoms, 147 k-points, spin-polarised): 2.9 to 18 min each on 16 vCPUs (AMD EPYC)."]}}